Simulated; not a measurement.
{"step": "BH2F* → BH2* + F*", "face": "Pt(111)", "about": "Part of a network of reactions for the thermal atomic layer deposition of Pt on itself. The slab was cut from the crystal at rev-vdW-DF2's lattice (a = 3.954 Å), and is 6.8 Å thick, with its lowest 50% of atoms held. In rev-vdW-DF2's tests of this slab with Cl, CO and an adatom, a finer k-mesh than the energies' moved an energy of adsorption by up to 0.02 eV (1.5%), a wider cell (where the site was the same) by 0.03 eV (1.7%), and more held layers by 0.04 eV (2.7%), where the percentages are of those energies' mean size.", "method": "Plane-wave PAW DFT in our DFT code. rev-vdW-DF2 made the structures and vibrations, from starts that learned potentials proposed, and r²SCAN+rVV10, optB88-vdW and RPBE are single points on those structures. optB88-vdW is close kin to rev-vdW-DF2, so their agreement shows little, and RPBE has no dispersion, so it binds large fragments too weakly. A star marks what is adsorbed. Each fragment is alone in its cell on a clean face, where a film that grows is crowded and rough. Energies are electronic, with no zero-point energy unless they say so. The slab is Pt76, with its lowest 38 atoms held, in a cell of 1.29 nm² by 25 Å, with a dipole correction. Its k-mesh is 2×2 shifted for structures and 3×3 shifted for energies, which are extrapolated from a Gaussian smearing of 0.2 eV. Each energy had a search for lower electronic states. rev-vdW-DF2's also tested for a magnet, and the other methods have spin only where it found one. Wavenumbers are with the slab held still, so by the reduced mass the stretch of a bond to one of its atoms is too low, by up to about half where that atom is much the lighter. Reactants and products are each at their lowest found, and apart, from runs that aren't among those timed here. Free molecules and solids were relaxed in rev-vdW-DF2 too, in cells and meshes of their own, and each method has one cutoff for them and the slab. Atoms count as bonded within 1.22 times the sum of their covalent radii plus 0.1 Å, and hollows of different stacking aren't told apart.", "search": "The learned potential PET-MAD began 36 scans and 80 guesses with the bonds half made, and refined the lowest. Another learned potential climbed from 32 copies of the lowest tops. DFT tried 4 of the lowest paths, and a lower one may exist. Moves between sites and conformers are taken to be faster than the step. One calculator jumped between all these structures, which is the likely cause of any warning on its trajectory's energy.", "known_errors": ["Against 15 barriers of small molecules on Ru, Rh, Ir and NiAl, derived from measurements (three are those of functionals that match molecular beams, one of them RPBE), the mean absolute error was 0.41 eV (46% of the mean size) in rev-vdW-DF2, 0.50 (55%) in r²SCAN+rVV10, 0.35 (39%) in optB88-vdW and 0.16 (18%) in RPBE. On average rev-vdW-DF2 put the 7 from the gas 0.56 eV (77%) too low, the 5 splittings on the surface 0.29 eV (31%) too low and the 3 recombinations 0.28 eV (22%) too high. In rev-vdW-DF2, 29 differences between them of over 0.2 eV (0.87 on average) were 58% off, and 86% had the right sign. So rev-vdW-DF2 missed our pass mark (0.2 eV and 25%, with differences under 50% off and 85% right in sign). RPBE met it. Trends between faces are barely tested. No measured case had a halogen, a precursor or a large ligand, or was on Mo or a silicide.", "A random 162 steps were searched again on PET-MAD alone, about three times as hard and from another seed. In rev-vdW-DF2 its top was over 0.1 eV lower (about 14% of a typical barrier) in 24, and that much higher in 11. Only 10 of the lower ones were converged saddles that lead to the products, and those were at most 0.5 eV lower.", "As a test of the program alone, VASP made r²SCAN+rVV10 single points on the same structures for 1099 steps of smaller fragments without spin. Its barriers differed from our DFT code's by a mean 0.004 eV (0.6% of their mean size), and by at most 0.03."], "outcome": "On the lowest proposed path DFT couldn't converge this step's saddle, so the barrier is only an estimate, which may be too high or too low. The top is no stationary point: DFT relaxed it with its reacting coordinates held where PET-MAD's path was highest, and with springs on any other bond within the adsorbate that was about to part. Its distances from the slab were held too, as a first relaxation slid away from that point or was otherwise unsound. ", "in_rev-vdW-DF2": {"apart": {"BH2*": "B to 3 Pt; H to 1 Pt (×2)", "F*": "F to 1 Pt"}, "at_the_top": {"bonds_to_the_slab_Å": "none, and the nearest contact is 2.97 Å", "own_bonds_Å": {"B1–H2": 1.2, "B1–H3": 1.2, "B1–F4": 1.33}, "bader_charge_e": -0.02, "bader_charges_e": {"B1": 2.0, "H2": -0.59, "H3": -0.59, "F4": -0.84}, "work_function_eV": {"clean": 5.95, "with_it": 5.66}, "largest_move_of_a_slab_atom_Å": 0.01, "wavenumbers_cm-1": "72i 55i 25 33 96 104 988 1044 1139 1297 2510 2618", "structure_Å": "B1 0.00 0.00 3.88; H2 -1.01 0.23 4.49; H3 0.93 -0.64 4.29; F4 0.09 0.49 2.64"}}, "notes": ["BH2F* has no energy, as it relaxed to BF* + 2 H*.", "No barrier was sought between the gas and its adsorbed state."], "run_times": ["a search for a fragment's poses with the learned potential PET-MAD (80 atoms): 191 s on 16 vCPUs (AMD EPYC).", "a search for a step's saddles with the learned potential PET-MAD (80 atoms): 3,875 s on 16 vCPUs (Intel Xeon).", "rev-vdW-DF2 search for a saddle and its ends in our DFT code, with the learned potential PET-MAD choosing the steps (80 atoms): 3,917 s on 16 vCPUs (Intel Xeon).", "rev-vdW-DF2 relaxation of a slab in our DFT code (76 atoms): 85 s on 16 vCPUs (Intel Xeon).", "rev-vdW-DF2 single point on a slab in our DFT code, with a search for lower electronic states, 3 runs (76 to 80 atoms): 26 to 842 s each on 16 vCPUs (AMD EPYC, Intel Xeon).", "r²SCAN+rVV10 single point on a slab in our DFT code, with a search for lower electronic states, 2 runs (76 to 80 atoms): 201 to 237 s each on 16 vCPUs (AMD EPYC).", "optB88-vdW single point on a slab in our DFT code, with a search for lower electronic states, 2 runs (76 to 80 atoms): 106 to 125 s each on 16 vCPUs (AMD EPYC).", "RPBE single point on a slab in our DFT code, with a search for lower electronic states, 2 runs (76 to 80 atoms): 88 to 90 s each on 16 vCPUs (AMD EPYC, Intel Xeon).", "searches for saddles and their ends with a learned potential, and not DFT (80 atoms): 10 s on one shared H100.", "rev-vdW-DF2 relaxation of a held top in our DFT code, with the learned potential PET-MAD choosing the steps (80 atoms): 111 s on 16 vCPUs (AMD EPYC).", "rev-vdW-DF2 force constants of an adsorbate by finite differences in our DFT code (80 atoms): 581 s on 16 vCPUs (AMD EPYC)."]}